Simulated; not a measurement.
{"material": "amorphous SiO₂/largely crystalline HfO₂ with an oxide layer of 50% Pm and 50% Sm, at 10.9×10¹⁴ cations/cm²", "family": "thinner and thicker dipole layers between amorphous silica and largely crystalline hafnia", "design": {"dopant": "Pm", "codopant": "Sm", "share": 50, "cations": 12}, "added_cations_1e14_per_cm2": {"Pm": 5.44, "Sm": 5.44}, "method": "Learned potentials made this structure. NEP89 quenched the two films, and PET-MAD relaxed them, and then, with every mass set to 25 u, melted the middle of the stack at 5000 K, held it at 3200 K for 4.5 ps, cooled it to 1400 K in 9 ps and then to 100 K, and relaxed it. r²SCAN in our DFT code at 500 eV (PAW, Γ point, dipole correction) then relaxed it for up to 12 steps, towards 0.12 eV/Å. Atoms tagged 0 stayed where the potentials put them, and those tagged 2 moved as one body. The undoped stacks' and crystalline oxides' values were calculated beforehand in our DFT code, with the same PAW files. A threshold shift is the vacuum step of a blank, which is the same stack with a layer of HfO₂, less this stack's. The learned potential is poor for open 4f shells, so it melted La in place of Pm, and only the DFT relaxation tells the two apart. There Pm is trivalent, with its 4f electrons held in the core, so their levels are left out of the gap. The learned potential is poor for open 4f shells, so it melted Y in place of Sm, and only the DFT relaxation tells the two apart. There Sm is trivalent, with its 4f electrons held in the core, so their levels are left out of the gap. The blank's layer has as many cations as this one. What HSE06 adds to the blank is taken from a blank with eight. No cell was tested for whether bonds still join the silica to the hafnia.", "check_against_measurements": "At this dose the method failed its check. With La, Al and Y, mean shifts from the blank were 0.37 V off, where predicting no shift gives 0.29, though the three came out in the measured order. From the stack with no layer, which wasn't the check's zero, they were 0.20 V off. The measured values were interpolated or scaled from other doses, and the other elements and quantities are unchecked at this one. No measured shift was compared for Pm. No measured shift was compared for Sm.", "limits": "There is no silicon channel, gate metal or fixed charge, and the layer was put at the interface by hand. The potentials have no explicit long-range electrostatics. PET-MAD's energies favour large dipoles more than r²SCAN's do, so it probably exaggerates differences between layers. The slab's free faces can set its gap. The melt's height is fixed by an assumed volume for each oxide, which the added thickness mostly repeats.", "note": "This is one small glass. Its step scatters from glass to glass by 0.6 to 1.2 V, depending on the layer, so only the mean of many is a prediction. A state's shares are as our DFT code divides it among the atoms, and another division would give other shares.", "caution": "Some of these results are doubtful; see the notes after them.", "zero_of_the_shifts": "The blank only adds HfO₂ to HfO₂, which should shift nothing, yet its vacuum step lies 0.41 ± 0.05 V from that of the stack with no layer, for an unknown cause. So the zero of these shifts is unsure by about that much, and those from the blank were mostly more negative than the measured ones.", "threshold_shift_of_all_cells_V": {"mean": -0.766, "standard_error": 0.071, "cells": 128, "mean_from_the_stack_with_no_layer": -0.356}, "r2SCAN": {"vacuum_step_hafnia_less_silica_eV": -0.771, "slab_gap_eV": 4.125, "highest_filled_state_shares": {"Si": 0.0, "O": 0.94, "Hf": 0.02, "Sm": 0.03, "Pm": 0.01}, "lowest_empty_state_shares": {"Si": 0.0, "O": 0.46, "Hf": 0.33, "Sm": 0.01, "Pm": 0.2}, "threshold_shift_V": -1.222, "largest_force_left_eV_per_angstrom": 0.089, "dopants": {"Pm": {"effective_coordination_number": 5.44, "oxygen_bond_angstrom": 2.382, "share_of_its_oxygens_on_Si": 0.32, "share_of_its_oxygens_on_Hf": 0.71}, "Sm": {"effective_coordination_number": 5.7, "oxygen_bond_angstrom": 2.331, "share_of_its_oxygens_on_Si": 0.19, "share_of_its_oxygens_on_Hf": 0.81}}, "Si_O_Si_bridges": 43, "oxygens_on_one_Si": 10, "O_O_bonds": 0}, "structure_from_the_learned_potentials": {"cell_angstrom": [10.5, 10.5, 31.0], "elements": "Si Si Si O O Si O Si O O O O O Si O Si O Si O O O Si O O Si O O O O O Si Si Si O Si Si O Si O O O O Si O Si O O O O O Si Si O O O Si Si O O O Si O O Si O O O O O O O O O O Hf O Hf Hf Hf O O Hf O O O O O O Hf Hf O Hf Hf O O Hf Hf O O Hf Hf Hf O O O Hf O Hf O Hf Hf O O O O O Hf O O Hf O O O O O O O O O O Hf O O O O O Hf O O Hf O O O Hf Sm O Sm O O Pm O Pm O O Pm Sm Sm O O O O O O O O O O O O Sm Sm Pm Pm Pm", "tags": "011111111000010101011101111100100011001111100111110000000001000010010111211122221121122112212122121221212111221211121122111121211211222121222221111111111111111111111111111111", "positions_angstrom": [[6.223, 4.49, 6.617], [5.809, 4.548, 9.576], [0.506, 5.623, 11.063], [3.535, 3.209, 11.858], [6.801, 9.987, 10.849], [1.555, 8.318, 10.235], [0.81, 5.008, 9.57], [0.249, 1.474, 13.056], [1.752, 5.111, 11.977], [4.187, 0.811, 5.966], [7.568, 8.087, 6.068], [6.368, 3.982, 8.145], [7.666, 4.291, 5.869], [3.381, 7.302, 13.911], [9.73, 7.758, 7.549], [4.79, 2.331, 11.414], [4.166, 2.169, 8.16], [8.858, 2.154, 10.97], [9.373, 4.705, 7.803], [9.693, 5.295, 11.901], [8.826, 3.044, 16.738], [2.179, 3.678, 12.584], [4.89, 8.663, 6.421], [6.904, 2.941, 14.761], [7.026, 2.056, 13.418], [5.476, 7.559, 10.888], [10.104, 8.792, 13.243], [6.958, 5.619, 10.014], [3.679, 10.112, 8.26], [10.27, 10.38, 7.277], [7.361, 0.024, 9.47], [9.988, 9.17, 8.29], [6.169, 7.696, 6.877], [6.127, 0.39, 8.442], [6.819, 7.29, 10.007], [4.098, 6.73, 10.855], [9.416, 6.224, 5.519], [9.2, 7.764, 6.014], [9.679, 3.231, 10.118], [2.973, 7.567, 10.048], [3.8, 6.6, 12.47], [1.023, 2.612, 12.223], [1.126, 9.263, 12.954], [8.571, 9.499, 8.967], [10.389, 3.931, 8.816], [5.531, 1.879, 12.775], [8.046, 1.456, 9.791], [8.044, 7.583, 10.993], [1.631, 9.414, 11.423], [10.001, 0.228, 19.345], [9.216, 4.729, 6.173], [3.746, 9.859, 6.64], [6.428, 7.874, 8.5], [5.076, 3.48, 6.011], [2.205, 9.547, 6.099], [0.645, 10.102, 5.943], [0.906, 2.618, 6.274], [0.977, 9.071, 8.911], [0.717, 1.18, 5.471], [4.414, 5.374, 9.944], [3.995, 2.358, 6.54], [5.842, 6.102, 6.578], [2.51, 2.918, 6.148], [4.596, 0.791, 8.923], [4.375, 1.064, 10.497], [0.59, 2.769, 7.894], [10.373, 3.712, 5.597], [10.038, 2.005, 14.389], [10.183, 8.895, 5.248], [4.889, 9.982, 18.308], [5.805, 3.287, 10.584], [4.555, 8.361, 14.37], [9.844, 4.652, 23.93], [4.065, 8.696, 21.26], [2.807, 7.12, 21.43], [8.526, 8.568, 21.631], [1.095, 0.517, 24.223], [6.344, 8.426, 25.32], [2.84, 3.179, 25.322], [6.344, 9.9, 23.93], [9.988, 9.493, 16.436], [2.545, 2.407, 18.193], [6.343, 1.927, 23.737], [2.438, 4.222, 17.1], [7.654, 7.744, 13.921], [4.592, 1.882, 25.695], [1.094, 1.888, 25.695], [6.146, 4.014, 20.515], [4.316, 10.342, 20.157], [9.843, 3.181, 25.322], [2.845, 9.902, 23.936], [7.924, 5.106, 20.384], [6.34, 3.178, 25.322], [3.783, 3.399, 19.554], [1.094, 7.136, 25.695], [9.847, 8.43, 25.324], [6.147, 7.559, 15.379], [2.844, 1.93, 23.736], [9.683, 0.986, 11.842], [4.593, 0.516, 24.221], [4.591, 5.764, 24.215], [9.577, 6.997, 18.237], [6.347, 7.176, 23.733], [4.411, 5.955, 22.067], [8.089, 1.883, 25.693], [7.633, 4.734, 16.387], [0.805, 8.055, 18.604], [6.81, 2.153, 21.352], [8.094, 7.133, 25.689], [1.093, 5.769, 24.219], [8.327, 10.083, 20.327], [1.09, 4.33, 25.748], [8.018, 0.689, 22.08], [8.557, 3.361, 21.03], [6.354, 6.507, 19.75], [4.592, 4.324, 25.743], [10.063, 7.334, 21.711], [0.823, 1.632, 17.333], [9.85, 1.932, 23.738], [2.844, 8.428, 25.322], [2.595, 0.504, 19.201], [6.344, 9.432, 20.301], [2.431, 9.176, 16.815], [9.755, 6.208, 20.083], [8.092, 4.325, 25.744], [8.035, 6.054, 22.114], [9.846, 9.902, 23.935], [8.481, 8.559, 18.845], [2.326, 3.677, 14.181], [6.343, 4.649, 23.93], [4.934, 5.016, 19.213], [1.214, 3.043, 19.825], [4.595, 7.131, 25.688], [2.842, 7.179, 23.735], [9.854, 7.182, 23.736], [7.426, 1.354, 19.63], [8.092, 5.764, 24.217], [4.91, 1.262, 21.44], [2.84, 4.652, 23.933], [8.093, 0.514, 24.222], [4.596, 9.572, 25.747], [8.092, 9.574, 25.747], [1.096, 9.578, 25.752], [0.884, 9.978, 17.928], [9.615, 7.556, 15.126], [0.528, 7.22, 10.812], [6.251, 7.695, 21.645], [6.217, 5.552, 14.949], [1.275, 5.729, 22.062], [8.567, 0.808, 15.914], [8.491, 5.06, 18.327], [9.623, 2.542, 19.059], [7.606, 0.582, 13.756], [2.012, 8.177, 13.749], [2.515, 3.603, 21.494], [2.519, 6.982, 17.325], [8.094, 9.294, 12.38], [6.522, 9.453, 16.185], [1.258, 0.28, 13.509], [5.775, 4.491, 17.463], [3.115, 6.25, 15.099], [7.95, 2.818, 12.211], [4.888, 7.297, 17.035], [1.192, 8.355, 21.536], [3.264, 6.296, 19.518], [9.008, 5.252, 14.857], [3.826, 1.826, 16.661], [0.299, 6.38, 16.639], [7.903, 6.962, 16.665], [6.376, 8.37, 18.29], [4.271, 10.184, 16.309], [7.733, 5.527, 12.746], [0.438, 3.946, 15.682], [4.292, 3.991, 15.544]]}, "structure_after_r2SCAN": {"cell_angstrom": [10.5, 10.5, 31.0], "elements": "Si Si Si O O Si O Si O O O O O Si O Si O Si O O O Si O O Si O O O O O Si Si Si O Si Si O Si O O O O Si O Si O O O O O Si Si O O O Si Si O O O Si O O Si O O O O O O O O O O Hf O Hf Hf Hf O O Hf O O O O O O Hf Hf O Hf Hf O O Hf Hf O O Hf Hf Hf O O O Hf O Hf O Hf Hf O O O O O Hf O O Hf O O O O O O O O O O Hf O O O O O Hf O O Hf O O O Hf Sm O Sm O O Pm O Pm O O Pm Sm Sm O O O O O O O O O O O O Sm Sm Pm Pm Pm", "tags": "011111111000010101011101111100100011001111100111110000000001000010010111211122221121122112212122121221212111221211121122111121211211222121222221111111111111111111111111111111", "positions_angstrom": [[6.223, 4.49, 6.617], [5.889, 4.506, 9.595], [0.711, 5.647, 11.0], [3.774, 3.232, 11.946], [6.8, 10.004, 10.83], [1.77, 8.322, 10.111], [0.855, 5.012, 9.496], [0.478, 1.512, 12.899], [2.012, 5.101, 11.791], [4.187, 0.811, 5.966], [7.568, 8.087, 6.068], [6.368, 3.982, 8.145], [7.666, 4.291, 5.869], [3.665, 7.381, 13.725], [9.73, 7.758, 7.549], [4.925, 2.272, 11.423], [4.166, 2.169, 8.16], [8.933, 2.152, 10.934], [9.373, 4.705, 7.803], [9.972, 5.387, 11.949], [9.092, 2.859, 16.581], [2.352, 3.713, 12.516], [4.89, 8.663, 6.421], [7.039, 2.912, 14.724], [7.183, 2.036, 13.389], [5.631, 7.512, 10.853], [10.437, 8.891, 12.982], [7.06, 5.547, 10.039], [3.679, 10.112, 8.26], [10.27, 10.38, 7.277], [7.363, 0.034, 9.458], [9.988, 9.17, 8.29], [6.169, 7.696, 6.877], [6.127, 0.39, 8.442], [6.94, 7.229, 9.943], [4.216, 6.764, 10.685], [9.416, 6.224, 5.519], [9.2, 7.764, 6.014], [9.664, 3.305, 10.118], [3.158, 7.566, 9.748], [3.813, 6.712, 12.25], [1.209, 2.672, 12.059], [1.472, 9.34, 12.799], [8.571, 9.499, 8.967], [10.389, 3.931, 8.816], [5.698, 1.77, 12.75], [8.115, 1.438, 9.768], [8.241, 7.539, 10.792], [2.058, 9.388, 11.29], [10.502, 0.3, 18.986], [9.216, 4.729, 6.173], [3.746, 9.859, 6.64], [6.428, 7.874, 8.5], [5.076, 3.48, 6.011], [2.205, 9.547, 6.099], [0.645, 10.102, 5.943], [0.906, 2.618, 6.274], [0.977, 9.071, 8.911], [0.717, 1.18, 5.471], [4.512, 5.35, 9.873], [3.995, 2.358, 6.54], [5.842, 6.102, 6.578], [2.51, 2.918, 6.148], [4.596, 0.791, 8.923], [4.391, 1.056, 10.499], [0.59, 2.769, 7.894], [10.373, 3.712, 5.597], [10.295, 1.982, 14.258], [10.183, 8.895, 5.248], [5.458, 10.229, 17.944], [5.918, 3.22, 10.562], [4.94, 8.35, 14.063], [10.476, 4.733, 23.579], [4.586, 8.772, 20.78], [3.388, 7.195, 21.114], [9.13, 8.627, 21.274], [1.727, 0.598, 23.872], [6.976, 8.506, 24.969], [3.472, 3.26, 24.971], [6.976, 9.98, 23.58], [10.428, 9.55, 16.087], [2.953, 2.51, 17.998], [6.975, 2.008, 23.386], [2.838, 4.344, 16.933], [8.011, 7.55, 13.633], [5.224, 1.963, 25.344], [1.725, 1.968, 25.344], [6.689, 4.017, 20.244], [4.854, 10.489, 19.81], [10.475, 3.262, 24.972], [3.477, 9.983, 23.586], [8.464, 5.11, 20.069], [6.972, 3.259, 24.971], [4.213, 3.453, 19.407], [1.726, 7.216, 25.345], [10.478, 8.511, 24.973], [6.496, 7.484, 15.111], [3.476, 2.01, 23.386], [9.861, 1.026, 11.729], [5.225, 0.596, 23.871], [5.223, 5.845, 23.865], [9.97, 6.985, 17.891], [6.978, 7.257, 23.382], [5.037, 6.056, 21.716], [8.721, 1.964, 25.343], [7.953, 4.566, 16.156], [1.196, 8.112, 18.209], [7.372, 2.201, 21.083], [8.726, 7.214, 25.338], [1.725, 5.85, 23.869], [8.868, 10.147, 20.0], [1.721, 4.41, 25.398], [8.633, 0.742, 21.752], [9.117, 3.396, 20.739], [6.909, 6.486, 19.404], [5.224, 4.405, 25.392], [10.618, 7.352, 21.343], [1.234, 1.83, 17.057], [10.481, 2.013, 23.388], [3.476, 8.509, 24.971], [3.101, 0.613, 18.918], [6.882, 9.585, 19.968], [2.921, 9.291, 16.548], [10.266, 6.23, 19.712], [8.724, 4.406, 25.394], [8.67, 6.099, 21.774], [10.478, 9.983, 23.585], [8.985, 8.612, 18.51], [2.448, 3.74, 14.112], [6.974, 4.73, 23.579], [5.42, 5.029, 19.018], [1.605, 3.093, 19.567], [5.227, 7.212, 25.338], [3.474, 7.26, 23.384], [10.486, 7.262, 23.385], [7.968, 1.428, 19.331], [8.724, 5.845, 23.867], [5.486, 1.272, 21.218], [3.472, 4.733, 23.583], [8.725, 0.595, 23.872], [5.228, 9.653, 25.396], [8.724, 9.655, 25.397], [1.728, 9.659, 25.401], [1.311, 10.006, 17.54], [10.056, 7.381, 14.744], [0.792, 7.238, 10.771], [6.808, 7.773, 21.289], [6.52, 5.483, 14.638], [1.866, 5.761, 21.718], [8.898, 0.71, 15.714], [8.975, 4.967, 18.012], [10.042, 2.528, 18.767], [7.836, 0.596, 13.674], [2.291, 8.291, 13.726], [2.889, 3.676, 21.218], [2.922, 6.935, 17.089], [8.318, 9.282, 12.227], [7.009, 9.406, 15.805], [1.585, 0.38, 13.275], [6.095, 4.483, 17.217], [3.5, 6.261, 14.854], [8.057, 2.833, 12.181], [5.3, 7.271, 16.739], [1.747, 8.374, 21.151], [3.777, 6.325, 19.262], [9.309, 5.038, 14.68], [4.184, 2.006, 16.37], [0.687, 6.256, 16.362], [8.287, 6.911, 16.386], [6.831, 8.43, 17.955], [4.729, 10.368, 15.909], [7.95, 5.448, 12.619], [0.736, 3.814, 15.645], [4.554, 4.081, 15.371]]}, "notes_on_the_results": {"known_limit": "Where our DFT code holds a lanthanide's 4f shell in the core, it uses pslibrary's PAW files with an added f projector. That projector was set by agreement with VASP, so a repeat in VASP isn't wholly independent. "}, "run_times": ["melt and quench of 2 cells with the learned potential PET-MAD, 64 runs (174 atoms): 3,325 to 5,804 s each on 4 vCPUs (AMD EPYC, Intel Xeon).", "r²SCAN relaxation in our DFT code, 128 runs (174 atoms): 193 to 1,130 s each on 16 vCPUs (AMD EPYC, Intel Xeon).", "HSE06 single point in our DFT code, 4 runs (174 atoms): 570 to 1,102 s each on 16 vCPUs (AMD EPYC, Intel Xeon)."]}